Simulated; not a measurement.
{"formula": "Ag3TaS4", "space_group": "Pmn2_1", "property": "lattice thermal conductivity", "of": {"temperature_K": 300}, "method": {"name": "the phonons' Boltzmann equation with three-phonon, four-phonon and isotope scattering, and wave-like tunnelling between branches, on forces from r²SCAN", "program": "The DFT code, phono3py 4.13 and FourPhonon 1.3, with our own scripts for the force constants", "known_error": "In our tests near 300 K, some in PBEsol, crystals that were too anharmonic for this method or had imaginary modes came out at 0.3 to 4 times the measured value."}, "notes": ["The crystal is taken as perfectly ordered, and any mixing of its elements on one kind of site, as in a solid solution, would usually lower the conductivity, and greatly if their masses differ widely.", "An element's sites are numbered in the order in which the structure lists them.", "Wavevectors q are in the reciprocal axes of the conventional cell.", "The values leave out spin–orbit coupling.", "The remaining notes are on the crystal's structure and ground state.", "r²SCAN puts Cu's and Ag's filled d levels too high, so such a compound's gap is typically 0.6 to 1.1 eV too narrow, and can close."], "caution": "Some of these results are doubtful; see the notes after them.", "structure": {"cell": {"a": 7.914, "b": 6.961, "c": 6.814}, "sites": [["Ag", "2a", 0, 0.1523, 0], ["Ag", "4b", 0.2487, 0.3227, 0.4922], ["Ta", "2a", 0, 0.823, 0.5134], ["S", "2a", 0, 0.1313, 0.6295], ["S", "2a", 0, 0.8251, 0.1794], ["S", "4b", 0.2378, 0.6675, 0.6234]], "relaxed_in": "r²SCAN", "starting_structure": "a calculated one from the Open Quantum Materials Database"}, "values": {"conductivity_W_per_m_K": null}, "ground_state": {"method": "r²SCAN", "program": "dft", "energy_above_hull_meV_per_atom": 5, "magnetic_order": "none"}, "notes_on_the_results": {"notes": ["The conductivity isn't settled, since at 300 K the calculated widths of its phonons are on average 10.6% of their frequencies, and we trust this perturbation theory only up to 8%. Without four-phonon scattering, whose calculated rates are unsure once they are so high, the mean width would be 6.1%. The fitted force constants give no imaginary phonon.", "The solution itself came to 0.32 W/(m K), as a mean over directions. That and the figures below may be far off, and count as no values. In our tests, crystals that were too anharmonic mostly came out at 0.4 to 0.9 times their measured conductivities, but CuI at 4 times. The force constants were fitted to the forces in 86 randomly displaced supercells, with Born charges found by perturbation theory with r²SCAN.", "By direction, the solution came to 0.30 W/(m K) along a, 0.27 along b and 0.39 along c.", "The heat capacity is 1.63 MJ/(m³ K). In displacements as large as classical thermal motion's, the cubic forces are 22% of the harmonic ones. The strongest bonds set that figure, which says little of a loosely held atom. Over all the modes, most of which carry little heat, the phonons' widths are on average 10.6% of their frequencies, and would be 6.1% without four-phonon scattering. Four-phonon collisions make 42% of the scattering of those that carry the heat.", "Half of the heat is carried by phonons below 22 cm⁻¹, and nine tenths below 87, in a spectrum that reaches 430 and whose widest gap runs from 246 to 381. Half is carried by free paths of over 2.8 nm, in modes that hold 0.79% of the heat capacity. Half is carried by phonons that are faster than 1.1 km/s, and half by those that live longer than 2.4 ps. These medians follow whichever modes still carry the heat, so more scattering can raise them.", "By frequency, in steps of 20 cm⁻¹ from zero, the shares of the heat are 46, 23, 7, 10, 6, 2, 0, 0, 0 and 1%, with 5% above 200. By branch, counted from the lowest at each wavevector, the first 6 carry 17, 28, 6, 1, 5 and 3%, and the other 42 together 39%.", "These are the 8 modes with the largest shares of the heat on this mesh of 441 wavevectors, each with its number of equivalent wavevectors, its frequency, speed and lifetime, and their joint share: branch 2 at q = (0, 1/7, 0), ×2, 9 cm⁻¹, 1.3 km/s, 46 ps, 5.1%; branch 2 at q = (1/7, 0, 0), ×2, 9 cm⁻¹, 1.4 km/s, 40 ps, 4.6%; branch 2 at q = (1/7, 0, 1/9), ×4, 12 cm⁻¹, 1.6 km/s, 14 ps, 3.4%; branch 2 at q = (0, 1/7, 1/9), ×4, 13 cm⁻¹, 1.7 km/s, 11 ps, 3.4%; branch 2 at q = (1/7, 1/7, 0), ×4, 12 cm⁻¹, 1.2 km/s, 17 ps, 2.5%; branch 1 at q = (1/7, 0, 1/9), ×4, 9 cm⁻¹, 1.2 km/s, 17 ps, 2.5%; branch 5 at q = (0, 0, 1/9), ×2, 23 cm⁻¹, 4.0 km/s, 3.1 ps, 2.5%; branch 2 at q = (1/7, 1/7, 1/9), ×8, 14 cm⁻¹, 1.3 km/s, 7.5 ps, 2.4%. The modes nearest Γ also stand for the longer waves that the mesh misses, so their shares, and those of the lowest frequencies, depend on the mesh. The four-phonon rates are sampled at random, so the lifetime and share of a mode that is scattered mostly that way can be far off.", "It would be 53% higher without four-phonon scattering, the same with one isotope of each element, and the same by relaxation times, which treat every collision as resisting the flow. Tunnelling between modes gives 52% of it, or 0.16 W/(m K), which is left out of the shares of the heat above. Our own correction for the longest sound waves, which phono3py's mesh samples poorly, gives 7% of the conductivity. In grains of 100 nm, whose walls scatter every phonon, it is 0.30 W/(m K), or 94% as much. That includes 0.16 W/(m K) of tunnelling, which was calculated again with the walls' scattering added to the modes' widths. Of the heat in those grains, tunnelling aside, half is carried below 24 cm⁻¹ and nine tenths below 94, and the lowest three branches carry 47%. With tunnelling, the conductivity within such a grain is 0.28 W/(m K) along a, 0.25 along b and 0.37 along c. Tunnelling isn't calculated again for the mean values without four-phonon scattering and with one isotope of each element, but is held at 0.16 W/(m K).", "By the fitted force constants, the lowest optical mode at Γ is 18 cm⁻¹, with 87% of its kinetic energy on Ag (81% on Ag2) and 13% on S; and the lowest mode of the waves that double the cell, at q = (0, 0, 1/2), is 15 cm⁻¹, moving the atoms mostly along a, with 76% of its kinetic energy on Ag (49% on Ag1 and 27% on Ag2) and 15% on S (14% on S3). Under 40 cm⁻¹ the fit can be off by tens of cm⁻¹, and can hide a weak instability. A mode can be low because its atoms are heavy, so these shares needn't show which atom is held most loosely.", "At 300 K its phonons are strongly damped. Heat then also shifts their frequencies, which is left out, and can change the value by a third or more.", "A separate calculation of its harmonic spectrum, by frozen waves, found no imaginary mode at its own wavevectors.", "The remaining notes are on the crystal's structure and ground state.", "The crystal lies 5 meV per atom above another structure of this formula, one built by analogy with a form of Cu₃TaS₄, in space group P-43m."]}, "run_times": {"this_property": ["Drawing of randomly displaced supercells: 2 s on 4 vCPUs (AMD EPYC).", "r²SCAN single point, 90 runs: from 6 s (64 atoms, 4 k-points) to 75 s (80 atoms, 12 k-points) on 16 vCPUs, summing to 33 min.", "r²SCAN DFPT permittivity and Born charges with their ground state (16 atoms, 48 k-points, further k-points of its own for the field's response): 70 s on 16 vCPUs (Intel Xeon).", "phono3py and FourPhonon, phonon Boltzmann transport with three-phonon scattering and randomly sampled four-phonon processes, after a fit of force constants to given forces (16 atoms, 441 three-phonon q-points): 4.0 min on 16 vCPUs (AMD EPYC).", "Together these used 10 vCPU-hours."]}}